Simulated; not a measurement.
{"formula": "Sn0.625Rh0.375S", "space_group": "Pnma", "property": "random alloy", "of": {"alloy": "Sn1-xRhxS", "x": 0.375}, "method": {"name": "r²SCAN+rVV10 on a special quasirandom cell of 64 atoms, at 0 K and without the entropy of mixing", "program": "The DFT code, and icet 4.0 for the arrangement", "known_error": "We have no test on such alloys, and in our tests on eight alloys of two metals, the mixing energy missed the measured or fitted one by 17 meV per atom on average, and by 48 in Cu–Au."}, "notes": ["Spin–orbit coupling is left out, though it is strong on Rh, and can change or remove the moments, and with them the order and any gap.", "The distances are means over each shared site's 6 nearest atoms."], "caution": "Some of these results are doubtful; see the notes after them.", "structure": {"cell": {"a": 8.576, "b": 3.742, "c": 5.011}, "sites": [[{"Sn": 0.625, "Rh": 0.375}, "4c", 0.0683, 0.25, 0.1838], ["S", "4c", 0.3384, 0.25, -0.0115]], "relaxed_in": "r²SCAN+rVV10", "starting_structure": "one between the relaxed SnS and RhS, both begun in the structure of SnS, which is a measured one from the Crystallography Open Database"}, "values": {"mixing_energy_meV_per_atom": 45.9, "interaction_parameter_eV_per_shared_site": 0.392, "formation_energy_eV_per_atom": -0.445, "net_spin_moment_μB_per_atom": 0.01, "density_g_per_cm3": 5.99, "volume_Å3_per_atom": 20.09, "volume_above_vegards_law_percent": -4.7, "mean_nearest_neighbour_distances_Å": {"Sn–Sn": 3.07, "Sn–Rh": 2.7, "Sn–S": 2.66, "Rh–Rh": 3.02, "Rh–S": 2.39}}, "ground_state": {"method": "r²SCAN+rVV10", "program": "dft", "energy_above_hull_meV_per_atom": 165}, "notes_on_the_results": {"notes": ["The cell has no gap in r²SCAN+rVV10, so HSE06 wasn't run.", "RhS keeps this space group, but differs much from SnS in its atoms' places or its cell's shape, and the mixing energy and Vegard's law are taken from that form.", "Among measured and predicted phases the hull is of Rh2Sn3S3 (R-3), SnS2 (P-3m1) and Rh2S3 (Pbcn), and lies 119 meV per atom below those end members.", "The mixing energy takes the end members on the cell's own k-points, and would be 46.2 meV per atom with them on their usual meshes. In our tests on small cells of metals, the k-points left errors of up to 4 meV per atom in the mixing energy.", "Neither end member was found to have moments, and the cell was started with parallel spins on Rh. Another cell, which was started without spin, gave a mixing energy of 46.0 meV per atom, at x = 0.375. No other start was tried, so a lower state may exist.", "The structure is the supercell's average, in SnS's symmetry, and the atoms lie up to 0.70 Å from its sites. A learned potential took the relaxation's first steps, and DFT finished it.", "The formation energy is relative to grey Sn, fcc Rh and orthorhombic S₈."]}, "run_times": {"this_property": ["r²SCAN+rVV10 single point, 2 runs (8 atoms): 5 s (32 k-points) and 6 s (50 k-points, spin-polarised) on 4 vCPUs.", "r²SCAN+rVV10 relaxation, 2 runs (8 atoms, 9 steps): 12 s (50 k-points) and 20 s (210 k-points) on 4 vCPUs.", "r²SCAN+rVV10 single point with band energies, 4 runs (8 atoms, 50 k-points): from 5 s (bands at 25 k-points) to 9 s (bands at 91 k-points) on 4 vCPUs (AMD EPYC), summing to 25 s.", "r²SCAN+rVV10+SOC single point with band energies (8 atoms, 32 k-points, bands at 15 k-points): 31 s on 4 vCPUs (AMD EPYC 7R43).", "The learned potential PET-MAD, first guess at the structure, which DFT may not use (8 atoms): 11 s on 4 vCPUs (AMD EPYC).", "r²SCAN+rVV10 single point, 7 runs (8 atoms): from 3 s (252 k-points, light settings) to 18 s (640 k-points) on 4 vCPUs (AMD EPYC), summing to 54 s.", "r²SCAN+rVV10 single point, 3 runs: from 8 s (8 atoms, 640 k-points) to 7.5 min (64 atoms, 80 k-points, spin-polarised) on 16 vCPUs (AMD EPYC), summing to 9.3 min.", "r²SCAN+rVV10 relaxation, 7 runs: from 5 s (8 atoms, 320 k-points, 6 steps) to 10 min (64 atoms, 36 k-points, 6 steps) on 16 vCPUs, summing to 16 min.", "r²SCAN+rVV10 relaxation (8 atoms, 120 k-points, 4 steps): 6 s on 4 vCPUs (AMD EPYC).", "r²SCAN+rVV10 single point with band energies (8 atoms, 360 k-points, bands at 293 k-points): 9 s on 16 vCPUs (Intel Xeon).", "The learned potential PET-OMat, relaxations of the shaken end members, with the choice of their supercell (64 atoms): 34 s on 4 vCPUs (AMD EPYC).", "icet and the learned potential PET-OMat, search for a special quasirandom structure, and its relaxation to start DFT from (64 atoms): 75 s on 4 vCPUs (AMD EPYC).", "r²SCAN+rVV10 relaxation, unconverged, 2 runs (64 atoms, 36 k-points, 6 steps): 6.6 min (spin-polarised) and 7.8 min on 16 vCPUs.", "Together these used 11 vCPU-hours.", "Of these, the runs added for a random alloy's supercell (methods run: r²SCAN+rVV10, a learned potential) used 11 vCPU-hours.", "A calculation may also rest on runs that weren't added for it.", "Its runs, timed or not, include those on its pure end members."]}}